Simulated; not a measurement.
{"formula": "In3PuS6", "space_group": "P2_1/m", "property": "relaxed structure and formation energy", "method": {"name": "r²SCAN", "program": "dft", "known_error": "On compounds of Pa to Cm in our tests, with or without rVV10, it missed over 50 measured formation enthalpies by 0.07 to 0.08 eV per atom and 147 volumes by 2.2% on average. Its competing phases and elements may have used any of our builds. Put on one zero, their energies agreed within 0.13 meV per atom in nine of ten, but about one magnetic run in fifty ended in another state."}, "notes": ["A learned potential took the relaxation's first steps, and DFT finished it. No distortion of lower symmetry was looked for, except any that an order of spins or orbitals brings, so the crystal may be unstable against one.", "The values with spin–orbit coupling rest on a further run, with no atom moved and the spins started along c. All the others leave it out. With Pa to Cm we haven't tested the coupling's effect on the formation energy against measurement, and it can differ much between functionals and between programs.", "The hull is built from a list of measured and predicted phases of these elements, in the same method. Most of those were relaxed by a learned potential and then loosely by DFT, which in a few left the potential's cell as it was.", "In our tests the cohesive energies of Th to Cm missed by up to 1 eV per atom.", "The density takes Pu's mass number as 244.", "A label such as In1 counts that element's sites, in the structure's order.", "Our list of phases has no other structure of this formula, so none was compared.", "A partly filled 5f shell has several states in r²SCAN, and a calculation can end in one that is up to 0.1 eV per atom above the lowest, with another gap and another ranking of the magnetic orders.", "The moments on plutonium are the spins alone, without the orbital moment, which opposes the spin and is usually as large or larger. The real moments on plutonium, and their order, may be quite different, or they may vanish. With five 5f electrons plutonium's real moment is about 1 μB at most, and with six it is zero, so a larger spin here doesn't mean a larger real moment.", "Plutonium has no stable isotope, so this crystal is radioactive.", "Its two gaps alone don't show whether spin–orbit coupling has inverted the bands.", "With spin–orbit coupling a gap in r²SCAN is usually too narrow, unless the bands are inverted, so it needn't be nearer the real one than the gap without.", "r²SCAN can choose the wrong magnetic order, or give one to a crystal that really has none."], "caution": "Some of these results are doubtful; see the notes after them.", "structure": {"cell": {"a": 10.899, "b": 3.89, "c": 11.284, "beta": 112.35}, "sites": [["In", "2e", 0.0175, 0.25, 0.2979], ["In", "2e", 0.4036, 0.25, 0.8306], ["In", "2e", 0.6655, 0.25, 0.5593], ["Pu", "2e", 0.7967, 0.25, 0.947], ["S", "2e", 0.0376, 0.25, 0.8957], ["S", "2e", 0.2403, 0.25, 0.2596], ["S", "2e", 0.4134, 0.25, 0.0729], ["S", "2e", 0.4387, 0.25, 0.6039], ["S", "2e", 0.7598, 0.25, 0.205], ["S", "2e", 0.8954, 0.25, 0.5485]], "relaxed_in": "r²SCAN", "before_relaxation": {"source": "a calculated one from the Alexandria database", "space_group": "P2_1/m", "cell": {"a": 10.848, "b": 3.921, "c": 11.353, "beta": 112.08}, "sites": [["In", "2e", 0.0166, 0.25, 0.3008], ["In", "2e", 0.4069, 0.25, 0.8323], ["In", "2e", 0.6652, 0.25, 0.5634], ["Pu", "2e", 0.8034, 0.25, 0.9507], ["S", "2e", 0.0393, 0.25, 0.8998], ["S", "2e", 0.2352, 0.25, 0.2545], ["S", "2e", 0.4076, 0.25, 0.071], ["S", "2e", 0.4368, 0.25, 0.6022], ["S", "2e", 0.7596, 0.25, 0.2002], ["S", "2e", 0.8957, 0.25, 0.5473]]}}, "values": {"formation_energy_eV_per_atom": -1.083, "energy_above_hull_meV_per_atom": 34, "cohesive_energy_eV_per_atom": 3.9, "band_gap_eV": 0.54, "gap_is_direct": false, "least_direct_gap_eV": 0.57, "density_g_per_cm3": 5.86, "volume_Å3_per_atom": 22.12, "magnetic_order": "ferromagnetic", "kind_of_order_is_decided_in_this_method": false, "net_moment_μB_per_formula_unit": 5.0, "formation_energy_with_spin_orbit_eV_per_atom": -1.075, "band_gap_with_spin_orbit_eV": 0.37, "dimensions_of_bonding": 3, "is_polar": false, "nearest_neighbours_Å": {"In–S": 2.54, "Pu–S": 2.79}, "neighbours": {"In1, In2 and In3": "6 S at 2.54 to 2.81 Å [InS₆ octahedron, uneven bonds, angles 79 to 110°]", "Pu": "8 S at 2.79 to 3.09 Å", "S1": "3 Pu (2 at 2.79 and 1 at 2.90 Å) and 2 In at 2.81 Å", "S2 and S3": "3 In at 2.62 to 2.72 Å and 2 Pu at 2.94 to 2.95 Å", "S4": "4 In (2 at 2.62, 1 at 2.70 and 1 at 2.73 Å)", "S5": "3 In (2 at 2.56 and 1 at 2.60 Å) and 1 Pu at 3.09 Å", "S6": "3 In (2 at 2.54 and 1 at 2.55 Å)"}, "shortest_distances_of_other_pairs_Å": {"In–In": 3.75, "In–Pu": 3.77, "Pu–Pu": 3.89}, "lowest_mixture_of_other_formulas": [{"formula": "In2S3", "space_group": "I4_1/amd", "share_of_atoms": 0.75, "formation_energy_eV_per_atom": -0.767, "structure_is_from": "the Materials Project"}, {"formula": "Pu2S3", "space_group": "Pnma", "share_of_atoms": 0.25, "formation_energy_eV_per_atom": -2.167, "structure_is_by_analogy": true}], "energy_above_that_mixture_meV_per_atom": 34}, "notes_on_the_results": {"notes": ["Through its 6 S, In1 shares a face with 1 Pu, edges with 4 In and 2 Pu, and corners with 2 In (In–S–In 130°) and 2 Pu. Through its 6 S, In2 shares edges with 4 In and 3 Pu, and corners with 5 In (In–S–In 119 to 130°) and 2 Pu. Through its 6 S, In3 shares edges with 6 In and 1 Pu, and corners with 3 In (In–S–In 119 to 130°) and 2 Pu. Through its 8 S, Pu shares faces with 1 In and 2 Pu, edges with 6 In and 2 Pu, and corners with 6 In.", "The formation energy is relative to tetragonal In, distorted δ-Pu (not its usual form, antiferromagnetic in r²SCAN, unlike the real metal) and orthorhombic S₈.", "The magnetic order is undecided, since an order that lay near or below parallel spins in rougher runs has no final run on this structure.", "A distortion to a lower symmetry shifts atoms by up to 0.03 Å, which is averaged out in the structure that is given. Before that averaging, half of Pu has 8 S at 2.78 to 3.07 Å and half has 8 S at 2.79 to 3.10 Å.", "The band gap is indirect, from a point near k = (0.33, 0.02, 0.29) to a point near k = (0.17, 0.35, −0.35). Both edges of the gap belong to the majority spin. The least direct gap within one spin lies at the zone-boundary point k = (0.5, 0, −0.5). r²SCAN puts the filled 5f levels of plutonium too high and the empty ones too low, so the real gap may be much wider than r²SCAN's. Here k is in the reciprocal axes of the conventional cell."]}, "run_times": {"relaxation_and_ground_state": ["The learned potential PET-OMat, first guess at the structure, which DFT may not use (20 atoms): 7 s on 4 vCPUs (AMD EPYC).", "r²SCAN single point (20 atoms, 24 k-points, spin-polarised): 4.0 min on 4 vCPUs (Intel Xeon).", "r²SCAN single point, 22 runs (spin-polarised): from 89 s (20 atoms, 32 k-points, light settings) to 40 min (80 atoms, 18 k-points, light settings) on 16 vCPUs, summing to 3.2 h.", "r²SCAN single point, 4 runs (80 atoms, spin-polarised): from 34 min (18 k-points, light settings) to 3.3 h (36 k-points) on 32 vCPUs (Intel Xeon), summing to 5.8 h.", "r²SCAN relaxation, 4 runs (spin-polarised): from 9.2 min (20 atoms, 48 k-points, 10 steps) to 4.4 h (80 atoms, 36 k-points, 5 steps) on 16 vCPUs (Intel Xeon), summing to 5.1 h.", "r²SCAN relaxation, 3 runs (spin-polarised): from 22 min (20 atoms, 90 k-points, 7 steps) to 2.8 h (80 atoms, 12 k-points, 11 steps) on 32 vCPUs (Intel Xeon), summing to 3.8 h.", "r²SCAN relaxation, with its SCF unconverged, 4 runs (spin-polarised): from 12 min (80 atoms, 12 k-points) to 1.9 h (80 atoms, 36 k-points) on 16 vCPUs (Intel Xeon), summing to 3.1 h.", "r²SCAN single point, with its SCF unconverged, 3 runs (80 atoms, spin-polarised): from 16 min (18 k-points, light settings) to 76 min (36 k-points) on 16 vCPUs, summing to 2.3 h.", "r²SCAN relaxation, out of memory (80 atoms, 36 k-points, spin-polarised): 8 s on 32 vCPUs (Intel Xeon).", "r²SCAN relaxation, unfinished (80 atoms, 12 k-points, spin-polarised): 5.0 h on 32 vCPUs (Intel Xeon).", "r²SCAN single point with band energies, 3 runs (20 atoms, spin-polarised): from 2.9 min (32 k-points, bands at 20 k-points) to 13 min (90 k-points, bands at 188 k-points) on 16 vCPUs, summing to 23 min.", "r²SCAN+SOC single point with band energies, 2 runs (20 atoms, 32 k-points): 61 min (with a search for the band edges over many further k-points) and 64 min (bands at 20 k-points) on 16 vCPUs.", "Together these used 728 vCPU-hours."]}}